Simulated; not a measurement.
{"material": "amorphous SiO₂/largely crystalline HfO₂ with an oxide layer of P, at 10.9×10¹⁴ cations/cm²", "family": "thinner and thicker dipole layers between amorphous silica and largely crystalline hafnia", "design": {"dopant": "P", "codopant": null, "share": 50, "cations": 12}, "added_cations_1e14_per_cm2": {"P": 10.88}, "method": "Learned potentials made this structure. NEP89 quenched the two films, and PET-MAD relaxed them, and then, with every mass set to 25 u, melted the middle of the stack at 5000 K, held it at 3200 K for 4.5 ps, cooled it to 1400 K in 9 ps and then to 100 K, and relaxed it. r²SCAN at 500 eV (PAW, Γ point, dipole correction) then relaxed it for up to 12 steps, towards 0.12 eV/Å. Atoms tagged 0 stayed where the potentials put them, and those tagged 2 moved as one body. The undoped stacks' and crystalline oxides' values were calculated beforehand in the DFT code, with the same PAW files. A threshold shift is the vacuum step of a blank, which is the same stack with a layer of HfO₂, less this stack's. In trials with P alone, at eight cations a cell, no chain of bonds joined the silica to the hafnia in 3 of 16 cells. The shift of such a cell is that of two separate faces with the oxide between them, and not of a bonded gate stack. The blank's layer has as many cations as this one. What HSE06 adds to the blank is taken from a blank with eight. No cell was tested for whether bonds still join the silica to the hafnia.", "check_against_measurements": "At this dose the method failed its check. With La, Al and Y, mean shifts from the blank were 0.37 V off, where predicting no shift gives 0.29, though the three came out in the measured order. From the stack with no layer, which wasn't the check's zero, they were 0.20 V off. The measured values were interpolated or scaled from other doses, and the other elements and quantities are unchecked at this one. No measured shift was compared for P.", "limits": "There is no silicon channel, gate metal or fixed charge, and the layer was put at the interface by hand. The potentials have no explicit long-range electrostatics. PET-MAD's energies favour large dipoles more than r²SCAN's do, so it probably exaggerates differences between layers. The slab's free faces can set its gap. The melt's height is fixed by an assumed volume for each oxide, which the added thickness mostly repeats.", "note": "This is one small glass. Its step scatters from glass to glass by 0.6 to 1.2 V, depending on the layer, so only the mean of many is a prediction. A state's shares are as the DFT code divides it among the atoms, and another division would give other shares.", "zero_of_the_shifts": "The blank only adds HfO₂ to HfO₂, which should shift nothing, yet its vacuum step lies 0.41 ± 0.05 V from that of the stack with no layer, for an unknown cause. So the zero of these shifts is unsure by about that much, and those from the blank were mostly more negative than the measured ones.", "threshold_shift_of_all_cells_V": {"mean": -1.039, "standard_error": 0.156, "cells": 119, "mean_from_the_stack_with_no_layer": -0.634}, "r2SCAN": {"vacuum_step_hafnia_less_silica_eV": -0.357, "slab_gap_eV": 4.393, "highest_filled_state_shares": {"Si": 0.0, "O": 0.95, "Hf": 0.04, "P": 0.01}, "lowest_empty_state_shares": {"Si": 0.0, "O": 0.4, "Hf": 0.59, "P": 0.0}, "threshold_shift_V": -1.33, "largest_force_left_eV_per_angstrom": 0.068, "dopants": {"P": {"effective_coordination_number": 3.76, "oxygen_bond_angstrom": 1.531, "share_of_its_oxygens_on_Si": 0.21, "share_of_its_oxygens_on_Hf": 0.52}}, "Si_O_Si_bridges": 42, "oxygens_on_one_Si": 11, "O_O_bonds": 0}, "structure_from_the_learned_potentials": {"cell_angstrom": [10.5, 10.5, 32.0], "elements": "Si O Si O O O O O O Si O O O O Si Si O Si O Si O O O O Si O Si Si O O Si O O Si Si Si O O O Si O Si O O O Si Si Si Si O O O O O O O O O O O Si Si O O Si O O Si O O O O Hf O O O O O O O O O O O Hf Hf Hf O Hf O O O O O Hf Hf O O Hf O Hf O O O Hf O O O O Hf Hf O O Hf O O O O Hf Hf O O Hf Hf O O Hf O O Hf O O O Hf Hf O O O Hf O Hf O Hf O O P O O O P P O P O O P O P P O O O O P P O O O O O P O O O O O O O O O O O O O P P", "tags": "111010101100101011100001100001100000100110101101111001101110001000011100111121222112111212221112212122221211222122212111211211122111122112212222111111111111111111111111111111111111111111", "positions_angstrom": [[7.252, 10.221, 17.392], [10.293, 1.115, 10.158], [2.815, 8.949, 11.478], [9.895, 1.526, 6.06], [6.268, 2.925, 12.148], [2.95, 8.216, 5.338], [5.4, 6.586, 11.679], [3.954, 6.67, 8.762], [8.85, 2.423, 12.068], [9.928, 1.266, 11.752], [7.539, 0.433, 5.291], [5.524, 9.154, 5.263], [1.73, 7.74, 11.48], [8.316, 4.594, 7.703], [7.74, 9.905, 11.502], [4.426, 3.384, 8.586], [3.608, 2.051, 12.382], [7.223, 4.479, 8.859], [2.028, 2.286, 10.339], [0.412, 2.685, 6.603], [1.203, 8.597, 7.249], [1.874, 0.763, 8.227], [1.94, 2.366, 6.186], [7.102, 5.857, 9.656], [6.57, 7.005, 10.617], [10.326, 4.081, 6.038], [7.068, 9.426, 5.733], [8.041, 10.284, 8.332], [0.317, 2.795, 8.232], [5.958, 8.107, 9.618], [2.206, 1.509, 11.77], [9.375, 7.399, 7.283], [2.1, 6.208, 6.832], [9.219, 7.242, 5.666], [4.06, 9.236, 5.992], [2.875, 1.327, 7.037], [0.783, 1.691, 12.554], [3.12, 4.274, 8.257], [8.546, 5.795, 5.341], [7.71, 3.422, 11.574], [6.444, 9.662, 12.248], [1.636, 7.568, 6.059], [7.951, 7.408, 11.442], [5.764, 4.244, 8.232], [7.651, 3.372, 9.957], [4.701, 3.086, 11.757], [8.265, 1.59, 6.168], [4.471, 8.183, 8.969], [0.741, 6.981, 10.455], [4.598, 3.04, 10.153], [7.741, 10.155, 9.9], [0.289, 7.352, 5.133], [3.415, 0.221, 5.993], [10.108, 6.096, 11.22], [3.591, 8.931, 10.079], [9.588, 9.929, 7.997], [8.101, 4.947, 12.037], [5.434, 3.284, 17.326], [9.168, 10.362, 12.094], [7.849, 1.303, 7.747], [10.303, 8.498, 8.046], [2.657, 5.803, 8.307], [1.513, 5.99, 9.443], [7.112, 9.356, 7.365], [8.732, 4.411, 6.159], [4.313, 8.902, 7.543], [8.168, 8.371, 5.131], [0.983, 1.716, 9.231], [2.211, 10.416, 11.563], [10.471, 8.108, 9.594], [4.19, 2.051, 7.683], [7.878, 3.098, 5.667], [4.154, 10.158, 21.55], [9.548, 4.046, 20.386], [0.813, 6.368, 23.166], [9.21, 0.97, 20.866], [0.789, 4.298, 26.868], [4.265, 3.175, 23.44], [4.29, 4.298, 26.868], [0.79, 9.547, 26.868], [9.542, 1.889, 24.858], [4.471, 0.637, 23.279], [7.083, 0.128, 18.9], [7.79, 9.546, 26.867], [0.281, 1.092, 18.951], [7.599, 4.826, 21.321], [6.147, 7.532, 22.62], [4.292, 9.546, 26.868], [2.686, 7.118, 22.543], [6.041, 9.864, 25.048], [6.039, 1.891, 24.858], [9.542, 9.863, 25.047], [7.714, 6.022, 23.179], [0.818, 7.526, 20.772], [10.411, 5.947, 19.589], [2.54, 8.396, 26.439], [4.287, 7.106, 26.806], [0.525, 3.179, 22.428], [9.541, 3.147, 26.441], [5.796, 8.824, 20.88], [4.291, 5.732, 25.338], [7.793, 4.297, 26.869], [7.793, 7.105, 26.808], [4.292, 1.857, 26.815], [7.578, 10.198, 20.921], [2.54, 4.616, 25.05], [2.884, 1.186, 21.254], [4.388, 5.737, 23.11], [9.542, 4.611, 25.046], [6.041, 3.146, 26.441], [9.542, 8.396, 26.439], [7.711, 0.729, 23.138], [0.791, 7.105, 26.812], [4.292, 0.484, 25.342], [2.535, 7.142, 24.854], [2.212, 9.087, 21.969], [0.792, 1.856, 26.814], [4.317, 8.379, 22.919], [9.458, 7.262, 22.764], [4.928, 7.349, 19.597], [2.542, 1.894, 24.86], [9.099, 2.303, 18.582], [9.577, 1.88, 22.652], [2.541, 3.148, 26.443], [2.075, 0.303, 18.307], [1.406, 2.761, 19.013], [2.224, 2.237, 22.76], [6.042, 4.614, 25.05], [6.042, 7.14, 24.856], [6.11, 2.038, 22.796], [7.793, 8.606, 22.471], [0.782, 0.824, 23.266], [7.863, 3.211, 22.509], [7.792, 0.482, 25.341], [0.79, 5.733, 25.338], [8.736, 8.796, 19.801], [5.894, 0.879, 21.185], [7.791, 1.855, 26.81], [0.792, 0.484, 25.341], [6.244, 6.376, 20.928], [7.793, 5.731, 25.339], [9.544, 7.139, 24.856], [6.041, 8.397, 26.438], [2.542, 9.868, 25.051], [2.203, 8.084, 14.797], [8.89, 6.294, 12.216], [2.992, 4.247, 17.464], [0.716, 10.033, 20.213], [4.242, 4.544, 12.349], [4.264, 4.319, 22.41], [2.377, 3.893, 18.886], [5.563, 3.969, 21.652], [9.827, 0.216, 16.303], [7.906, 8.655, 17.413], [9.968, 9.839, 17.854], [5.043, 5.739, 12.974], [8.294, 0.572, 16.462], [8.811, 3.704, 19.025], [2.772, 9.464, 18.292], [3.593, 9.69, 16.873], [7.352, 3.995, 19.425], [5.966, 10.035, 16.394], [9.048, 6.301, 21.039], [3.476, 7.963, 14.131], [9.122, 8.575, 18.359], [0.165, 1.347, 16.844], [3.817, 3.533, 19.436], [10.168, 9.921, 15.145], [3.735, 8.774, 12.823], [4.963, 5.559, 18.512], [4.883, 8.94, 16.505], [4.748, 8.376, 15.051], [3.869, 9.412, 19.424], [3.827, 6.489, 13.669], [5.235, 7.92, 17.535], [2.891, 4.256, 21.801], [1.741, 5.145, 19.447], [9.904, 7.316, 18.181], [3.493, 6.855, 20.766], [2.091, 8.162, 18.228], [9.424, 4.806, 18.139], [9.236, 6.71, 13.553], [10.26, 9.08, 22.342], [6.138, 5.454, 13.878], [4.566, 4.166, 18.074], [0.83, 8.998, 21.261]]}, "structure_after_r2SCAN": {"cell_angstrom": [10.5, 10.5, 32.0], "elements": "Si O Si O O O O O O Si O O O O Si Si O Si O Si O O O O Si O Si Si O O Si O O Si Si Si O O O Si O Si O O O Si Si Si Si O O O O O O O O O O O Si Si O O Si O O Si O O O O Hf O O O O O O O O O O O Hf Hf Hf O Hf O O O O O Hf Hf O O Hf O Hf O O O Hf O O O O Hf Hf O O Hf O O O O Hf Hf O O Hf Hf O O Hf O O Hf O O O Hf Hf O O O Hf O Hf O Hf O O P O O O P P O P O O P O P P O O O O P P O O O O O P O O O O O O O O O O O O O P P", "tags": "111010101100101011100001100001100000100110101101111001101110001000011100111121222112111212221112212122221211222122212111211211122111122112212222111111111111111111111111111111111111111111", "positions_angstrom": [[7.306, 10.395, 17.127], [10.297, 1.116, 10.16], [2.773, 8.969, 11.425], [9.895, 1.526, 6.06], [6.263, 2.934, 12.148], [2.95, 8.216, 5.338], [5.396, 6.573, 11.639], [3.954, 6.67, 8.762], [8.851, 2.435, 12.05], [9.929, 1.274, 11.755], [7.539, 0.433, 5.291], [5.524, 9.154, 5.263], [1.708, 7.749, 11.46], [8.316, 4.594, 7.703], [7.73, 9.935, 11.5], [4.426, 3.384, 8.586], [3.606, 2.047, 12.373], [7.22, 4.497, 8.858], [2.023, 2.307, 10.334], [0.412, 2.685, 6.603], [1.203, 8.597, 7.249], [1.874, 0.763, 8.227], [1.94, 2.366, 6.186], [7.104, 5.895, 9.618], [6.574, 7.025, 10.605], [10.326, 4.081, 6.038], [7.068, 9.426, 5.733], [8.041, 10.284, 8.332], [0.317, 2.795, 8.232], [5.939, 8.132, 9.625], [2.196, 1.525, 11.764], [9.375, 7.399, 7.283], [2.1, 6.208, 6.832], [9.219, 7.242, 5.666], [4.06, 9.236, 5.992], [2.875, 1.327, 7.037], [0.78, 1.712, 12.552], [3.12, 4.274, 8.257], [8.546, 5.795, 5.341], [7.703, 3.432, 11.578], [6.432, 9.667, 12.229], [1.636, 7.568, 6.059], [7.953, 7.407, 11.437], [5.764, 4.244, 8.232], [7.639, 3.397, 9.961], [4.696, 3.084, 11.754], [8.265, 1.59, 6.168], [4.46, 8.185, 8.966], [0.724, 6.972, 10.447], [4.6, 3.034, 10.15], [7.736, 10.16, 9.895], [0.289, 7.352, 5.133], [3.415, 0.221, 5.993], [10.098, 6.087, 11.213], [3.535, 8.95, 10.021], [9.588, 9.929, 7.997], [8.087, 4.958, 12.028], [5.455, 3.44, 16.983], [9.16, 10.374, 12.087], [7.849, 1.303, 7.747], [10.303, 8.498, 8.046], [2.657, 5.803, 8.307], [1.507, 5.989, 9.436], [7.112, 9.356, 7.365], [8.732, 4.411, 6.159], [4.313, 8.902, 7.543], [8.168, 8.371, 5.131], [0.984, 1.719, 9.233], [2.174, 10.436, 11.521], [10.458, 8.103, 9.59], [4.19, 2.051, 7.683], [7.878, 3.098, 5.667], [4.215, 10.29, 21.27], [9.592, 4.182, 20.082], [0.875, 6.501, 22.869], [9.299, 1.11, 20.565], [0.858, 4.434, 26.574], [4.333, 3.324, 23.148], [4.36, 4.434, 26.574], [0.859, 9.683, 26.575], [9.611, 2.025, 24.565], [4.521, 0.785, 22.984], [7.124, 0.289, 18.633], [7.86, 9.682, 26.574], [0.316, 1.235, 18.692], [7.665, 4.955, 21.028], [6.211, 7.665, 22.346], [4.361, 9.682, 26.574], [2.751, 7.248, 22.268], [6.11, 10.0, 24.755], [6.108, 2.027, 24.565], [9.611, 9.999, 24.754], [7.783, 6.153, 22.88], [0.869, 7.655, 20.464], [10.452, 6.083, 19.283], [2.609, 8.532, 26.145], [4.356, 7.242, 26.512], [0.603, 3.315, 22.119], [9.611, 3.283, 26.147], [5.861, 8.957, 20.61], [4.36, 5.867, 25.044], [7.862, 4.433, 26.575], [7.862, 7.241, 26.515], [4.361, 1.993, 26.522], [7.646, 10.34, 20.672], [2.61, 4.752, 24.756], [2.935, 1.317, 20.964], [4.475, 5.871, 22.816], [9.611, 4.747, 24.752], [6.11, 3.282, 26.148], [9.611, 8.532, 26.146], [7.778, 0.861, 22.822], [0.86, 7.241, 26.519], [4.361, 0.62, 25.049], [2.604, 7.278, 24.561], [2.263, 9.206, 21.694], [0.861, 1.992, 26.52], [4.38, 8.512, 22.638], [9.525, 7.389, 22.469], [4.998, 7.465, 19.341], [2.612, 2.03, 24.567], [9.126, 2.433, 18.298], [9.659, 2.024, 22.366], [2.61, 3.284, 26.149], [2.128, 0.476, 18.039], [1.425, 2.919, 18.717], [2.301, 2.366, 22.469], [6.111, 4.75, 24.757], [6.111, 7.275, 24.563], [6.171, 2.181, 22.503], [7.858, 8.734, 22.192], [0.855, 0.962, 22.967], [7.929, 3.35, 22.231], [7.861, 0.617, 25.047], [0.86, 5.869, 25.045], [8.79, 8.95, 19.513], [5.96, 1.014, 20.906], [7.86, 1.991, 26.517], [0.862, 0.62, 25.048], [6.314, 6.508, 20.64], [7.862, 5.866, 25.045], [9.613, 7.275, 24.563], [6.11, 8.532, 26.145], [2.611, 10.004, 24.758], [2.237, 8.148, 14.72], [8.884, 6.299, 12.211], [3.013, 4.387, 17.15], [0.788, 10.154, 19.92], [4.227, 4.548, 12.322], [4.334, 4.459, 22.111], [2.409, 4.036, 18.576], [5.627, 4.102, 21.35], [9.875, 0.395, 16.028], [7.96, 8.831, 17.123], [10.03, 9.987, 17.562], [5.032, 5.743, 12.943], [8.341, 0.745, 16.189], [8.855, 3.843, 18.717], [2.799, 9.625, 18.04], [3.66, 9.847, 16.636], [7.401, 4.148, 19.117], [6.022, 10.198, 16.122], [9.1, 6.446, 20.728], [3.5, 8.01, 14.042], [9.173, 8.731, 18.071], [0.22, 1.514, 16.566], [3.851, 3.655, 19.109], [10.196, 10.135, 14.84], [3.75, 8.788, 12.716], [4.978, 5.697, 18.204], [4.952, 9.104, 16.299], [4.802, 8.453, 14.881], [3.888, 9.544, 19.173], [3.826, 6.52, 13.612], [5.342, 8.103, 17.33], [2.966, 4.416, 21.502], [1.792, 5.294, 19.145], [9.926, 7.457, 17.883], [3.559, 6.997, 20.49], [2.094, 8.342, 17.933], [9.485, 4.927, 17.828], [9.234, 6.709, 13.547], [10.308, 9.211, 22.036], [6.124, 5.462, 13.849], [4.593, 4.306, 17.756], [0.891, 9.118, 20.969]]}, "run_times": ["melt and quench of 2 cells with the learned potential PET-MAD, 64 runs (186 atoms): 3,452 to 8,199 s each on 4 vCPUs (AMD EPYC, Intel Xeon).", "r²SCAN relaxation, 126 runs (186 atoms): 158 to 898 s each on 16 vCPUs (AMD EPYC, Intel Xeon).", "HSE06 single point, 4 runs (186 atoms): 742 to 1,096 s each on 16 vCPUs (AMD EPYC)."]}